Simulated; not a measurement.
{"formula": "Rh2Se3", "space_group": "R-3c", "property": "orbital make-up of the electronic states", "method": {"name": "r²SCAN, with Löwdin's projections of the states", "program": "our DFT code", "known_error": "In our tests on 61 crystals, our DFT code and VASP agreed within 0.05 eV on a centre and 1 point on a share nine times in ten, but another choice of orbitals often changes a share by 10 to 60% of itself, and typically moves a centre by 0.1 eV, or by 0.3 for an early metal's d and 0.7 for a metal's p."}, "notes": ["Our DFT code projects the states on free atoms' orbitals, made orthogonal by Löwdin's method, and our own script averages over energy, so counts and shares are approximate.", "A shell's centre is the mean energy of the middle 80% of its filled states, over all its element's atoms, and its marks are the means around their 10% and 90% points. Its count includes its share of the bonds, so a formally empty shell has one too.", "Energies are from the Fermi level, and states are counted down to −12 eV, or −17 for Se 4p. A shell may have gaps between its marks, so its centre is a mean and needn't be a level. Weight in a distant band can pull a mark far out, and the centre too.", "Densities of states are of both spins, and are converged to about 5%, except beside narrow peaks and in dips. Those at the Fermi level are averaged over about 0.1 eV, so beside a steep edge they take in its tail.", "The rest of the states lies in shells that aren't named, such as most elements' outer s, or in no orbital, as between the atoms. Most metals' empty p shells aren't projected on, so their neighbours' counts and shares take in part of that weight.", "These states are calculated without spin–orbit coupling, which would split Se 4p."], "caution": "The crystal's structure or ground state is in some doubt; see the notes after the results.", "structure": {"cell": {"a": 6.299, "c": 16.584}, "sites": [["Rh", "12c", 0, 0, 0.1502], ["Se", "18e", 0.3005, 0, 0.25]], "relaxed_in": "r²SCAN", "starting_structure": "a calculated one from the Alexandria database"}, "values": {"filled_shells": {"Rh 4d": {"electrons_per_atom": 8.0, "centre_eV": -2.96, "lower_mark_eV": -5.5, "upper_mark_eV": -1.2}, "Se 4p": {"electrons_per_atom": 4.3, "centre_eV": -3.99, "lower_mark_eV": -6.3, "upper_mark_eV": -1.0}}, "states_at_the_fermi_level_per_eV_per_atom": 0.055, "mean_states_per_eV_per_atom_in_ranges_from_the_fermi_level": {"−1.5 to 0 eV": 0.66, "−0.3 to 0 eV": 0.12, "0 to 0.3 eV": 0.17, "0 to 1.5 eV": 0.44}, "shares_at_the_fermi_level_percent": {"Rh 4d": 56, "Se 4p": 33, "the rest": 12}, "states_at_the_fermi_level_per_eV_per_atom_of_its_element": {"Rh 4d": 0.076, "Se 4p": 0.03}}, "ground_state": {"method": "r²SCAN", "program": "our DFT code", "energy_above_hull_meV_per_atom": 5, "magnetic_order": "none"}, "notes_on_the_results": {"notes": ["Within 1.5 eV of the Fermi level the density of states, per eV and atom and averaged over about 0.1 eV, is highest (1.32) at the lower end of that range. Within 1.5 eV of the Fermi level it is lowest (0.048) at −0.05 eV.", "The remaining notes are on the crystal's structure and ground state.", "The crystal lies 5 meV per atom above another structure of this formula, one from the Materials Project in space group Pbcn.", "The ground state's bands, in r²SCAN, touch or overlap only slightly, and that functional can close a real gap."]}, "run_times": {"this_property": ["Our DFT code, r²SCAN single point with density of states (10 atoms, 7×7×7 k-mesh, 13×13×13 k-mesh for the density of states): 25 s on 16 vCPUs (AMD EPYC)."]}}